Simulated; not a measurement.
{"formula": "Ba6Ag3Au", "space_group": "P2_1/m", "property": "Mössbauer parameters", "of": {"nucleus": "197Au"}, "method": {"name": "r²SCAN", "program": "dft", "known_error": "Those of linear gold(I) were 11 to 38% too small, and those of square-planar gold(III) up to 1.9 mm/s off, most of all where the measured one is near zero. These runs use the DFT code's usual PAW data, as the ground state did."}, "notes": ["The hyperfine field rests on the calculated magnetic order, leaves out its orbital and dipolar parts, which can be as large, and isn't given as a value. It has hardly been tested at this nucleus, and may be several times off.", "Spin–orbit coupling is left out, which can move the gradients at and beside Au. In our tests it moved some heavy elements' by next to nothing, and Bi's in Bi₂Se₃ by over half.", "The gradients are those of the magnetic state, whose order, uneven filling of the orbitals or slight distortion can give a site a gradient or an asymmetry that the structure's symmetry forbids.", "The line was fitted to shifts from −1.47 to +2.45 mm/s, so one outside that range may be further off."], "caution": "The crystal's structure or ground state is in some doubt; see the notes after the results.", "values": {"sites": {"Au": {"isomer_shift_mm_per_s": null, "quadrupole_splitting_mm_per_s": -1.4, "Vzz_1e21_V_per_m2": -13.2, "asymmetry": 0.16, "Vzz_axis": "at 44° to its shortest bond (to Ag)", "contact_hyperfine_field_T": null}}}, "structure": {"cell": {"a": 12.793, "b": 4.644, "c": 15.561, "beta": 112.42}, "sites": [["Ba", "2e", 0.0162, 0.25, 0.3886], ["Ba", "2e", 0.0599, 0.25, 0.901], ["Ba", "2e", 0.3993, 0.25, 0.5903], ["Ba", "2e", 0.6545, 0.25, 0.9005], ["Ba", "2e", 0.6628, 0.25, 0.1974], ["Ba", "2e", 0.7371, 0.25, 0.6781], ["Ag", "2e", 0.1644, 0.25, 0.1484], ["Ag", "2e", 0.4318, 0.25, 0.9764], ["Ag", "2e", 0.8071, 0.25, 0.4705], ["Au", "2e", 0.4261, 0.25, 0.2671]], "relaxed_in": "r²SCAN", "starting_structure": "a calculated one from the Alexandria database"}, "ground_state": {"method": "r²SCAN", "program": "dft", "energy_above_hull_meV_per_atom": 46, "magnetic_order": "ferromagnetic", "kind_of_order_is_decided_in_this_method": false}, "notes_on_the_results": {"notes": ["The parameters are for atoms at rest. Velocities are for the γ ray of 77.3 keV. The splitting has the sign of eQVzz, for the ground level's tabulated quadrupole moment Q of +547 mb (Stone, IAEA, INDC(NDS)-0833, 2021).", "At Au the isomer shift comes out as +7.30 mm/s.", "At Au the calculation gives a contact hyperfine field of −16.8 T, counted as positive along the crystal's net spin moment.", "By Löwdin's projections in the DFT code, Au's d orbitals hold 9.71 electrons, and dxy + dx²−y² − (dxz + dyz)/2 − dz² is 0.00, with z along the axis of Vzz. These counts move charge from anions to cations, so they compare only between sites with like neighbours, and to about 0.03 electron. A positive imbalance makes Vzz more positive, but uneven p orbitals, which aren't counted, often outweigh it.", "The isomer shift is against a source in Pt, from the density at the nucleus by a straight line that is fitted to the measured shifts of 12 sites. It misses those by nearly a fifth of their range, so the shift isn't given as a value.", "The remaining notes are on the crystal's structure and ground state.", "The magnetic order is undecided, since a rougher run with opposed spins, which are slight within the atomic spheres, ended near or below parallel spins and wasn't followed up. DFT often gives a metal weak moments that the real one lacks, so this one's may not be real."]}, "run_times": {"this_property": ["r²SCAN single point with electric field gradients (20 atoms, 216 k-points, spin-polarised): 13 min on 16 vCPUs (Intel Xeon).", "r²SCAN single point with electric field gradients on a coarser k-mesh as a check (20 atoms, 120 k-points, spin-polarised): 10 min on 16 vCPUs (Intel Xeon).", "r²SCAN single point, with its SCF unconverged (20 atoms, 120 k-points, spin-polarised): 5.1 min on 16 vCPUs (AMD EPYC).", "r²SCAN single point (20 atoms, 120 k-points, spin-polarised): 21 min on 32 vCPUs (Intel Xeon).", "Together these used 19 vCPU-hours."]}}